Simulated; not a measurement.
{"formula": "CeRuB2", "space_group": "Pnma", "property": "electric field gradients and quadrupole couplings", "method": {"name": "r²SCAN", "program": "dft", "known_error": "In our tests on 74 crystals, 83 quadrupole couplings of various elements lay typically 10% from the measured ones, and within 25% four times in five, though small ones can be far off."}, "notes": ["The gradients are for atoms at rest. Vzz is the tensor's principal value of largest size. A coupling is the size of eQVzz/h, for the isotope's tabulated quadrupole moment Q (Stone, IAEA, INDC(NDS)-0833, 2021).", "Spin–orbit coupling is left out, which can move the gradients at and beside Ce. In our tests it moved some heavy elements' by next to nothing, and Bi's in Bi₂Se₃ by over half.", "The remaining notes are on the crystal's structure and ground state.", "r²SCAN leaves the 4f electron of trivalent Ce at the Fermi level, which can make an insulator a metal. A partly filled 4f shell has several states in r²SCAN, and a calculation can end in one that is up to 0.1 eV per atom above the lowest."], "caution": "Some of these results are doubtful; see the notes after them.", "structure": {"cell": {"a": 5.903, "b": 5.377, "c": 6.452}, "sites": [["Ce", "4c", 0.002, 0.25, 0.1548], ["Ru", "4c", 0.3077, 0.25, 0.8169], ["B", "8d", 0.1222, 0.0897, 0.5388]], "relaxed_in": "r²SCAN", "starting_structure": "a calculated one from the Materials Project"}, "values": {"sites": {"Ce": {"Vzz_1e21_V_per_m2": null}, "Ru": {"Vzz_1e21_V_per_m2": 8.39, "asymmetry": 0.42, "isotope": "101Ru", "quadrupole_coupling_size_MHz": 93.3, "highest_NQR_line_MHz": 27.1}, "B": {"Vzz_1e21_V_per_m2": 0.36, "asymmetry": 0.86, "Vzz_axis": "at 75° to its shortest bond (to B)", "isotope": "11B", "quadrupole_coupling_size_MHz": 0.349, "highest_NQR_line_MHz": 0.195}}}, "ground_state": {"method": "r²SCAN", "program": "dft", "energy_above_hull_meV_per_atom": 0, "magnetic_order": "none"}, "notes_on_the_results": {"notes": ["In 10²¹ V/m², Vzz comes out as +12.3 (asymmetry 0.46) at Ce. That isn't given as a value, since the f shell may be partly filled, and this calculation can't be relied on for which of its orbitals are filled.", "By Löwdin's projections, B's p orbital along the axis of Vzz holds 0.83 electrons, and the two across it 0.85 each on average. These counts move charge from anions to cations, so they compare only between sites with like neighbours, and to about 0.03 electron. In our tests an imbalance of under 0.2 electron followed the gradient poorly.", "At Ru, a coarser mesh of k-points may change the gradient by up to a quarter, or by 0.04 × 10²¹ V/m² where it is small.", "Where the asymmetry is near 1, Vzz's sign and axis say little."]}, "run_times": {"this_property": ["r²SCAN single point with electric field gradients, 2 runs (16 atoms): 29 s (448 k-points) and 76 s (896 k-points) on 16 vCPUs (AMD EPYC).", "r²SCAN single point (16 atoms, 448 k-points): 37 s on 16 vCPUs (AMD EPYC).", "Together these used 38 vCPU-minutes."]}}